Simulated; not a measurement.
{"formula": "AlN", "space_group": "P4_2/mnm", "property": "self-trapping of a carrier as a small polaron", "of": {"carrier": "hole"}, "method": {"name": "r²SCAN supercell at one k-point, searched from several distortions in PBEsol, with the carrier's self-interaction avoided by taking its energy from an orbital of the distorted, neutral cell and its forces from a run with a twentieth of it, and corrected for the cell's size", "program": "VASP 6.6.1, with our DFT code for the permittivities, and pydefect 0.10.1 for the correction", "known_error": "In 34 cases in oxides and halides, of which only three were free holes, it agreed with measurement on whether a carrier traps itself."}, "notes": ["A starting distortion around a single atom was calculated for N, and for no other element.", "The remaining notes are on the crystal's structure and ground state.", "The gap in r²SCAN is typically 20 to 30% too narrow, by our tests."], "caution": "Some of these results are doubtful; see the notes after them.", "values": {"trapping_energy_eV": 0.0}, "structure": {"cell": {"a": 5.286, "c": 3.1}, "sites": [["Al", "4f", 0.1768, 0.1768, 0], ["N", "4g", 0.1848, 0.8152, 0]], "relaxed_in": "r²SCAN", "starting_structure": "a calculated one from the Open Quantum Materials Database"}, "ground_state": {"method": "r²SCAN", "program": "our DFT code", "energy_above_hull_meV_per_atom": 33, "magnetic_order": "none"}, "notes_on_the_results": {"notes": ["The supercell has 64 atoms, and its images lie 9.7 Å apart. In that cell, at one mean-value k-point, away from Γ, VASP relaxed one starting distortion with PBEsol, and then with r²SCAN the lowest that stayed localised. In r²SCAN, at that k-point, the undistorted cell's highest filled orbital is 94% on N and 6% on Al, counting only what lies within spheres about the atoms.", "No self-trapped hole was found. Held on a single N (one with 4 Al neighbours), it costs 0.10 eV more than a free hole at the valence-band top, and is on the verge of spreading out. So the trapping energy is given as 0, though that cost is within this method's error. A large polaron, wider than the cell, isn't ruled out.", "The remaining notes are on the crystal's structure and ground state.", "The crystal lies 33 meV per atom above another structure of this formula, a measured one (COD 9008860) in space group P6_3mc."]}, "run_times": {"this_property": ["Our DFT code, r²SCAN single point (8 atoms, 90 k-points): 4 s on 4 vCPUs (AMD EPYC).", "Our DFT code, r²SCAN DFPT Γ-point phonons, permittivity and Born charges with their ground state (8 atoms, 90 k-points, further k-points of its own for the field's response): 16 s on 4 vCPUs (AMD EPYC).", "pydefect, finite-size charge corrections, 2 runs: 2 s each on 4 vCPUs (AMD EPYC)."]}}